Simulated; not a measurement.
{"formula": "Li2TiGeO5", "space_group": "P4/nmm", "property": "the electronic permittivity and Born charges in a chosen functional, on the same structure", "method": {"name": "the electrons' response, starting from the crystal as relaxed in r²SCAN", "program": "our DFT code", "settings": {"functional": "hse06"}, "run_in": "HSE06", "as_run": ["Our DFT code calculated the response to a field by perturbation theory in HSE06, on the structure from r²SCAN."], "by_quantity": ["birefringence: HSE06, on the structure from r²SCAN, of the electrons alone, at long wavelengths; in size", "electronic permittivity: HSE06, on the structure from r²SCAN", "refractive index: HSE06, on the structure from r²SCAN, of the electrons alone, at long wavelengths"], "in_general": "Perturbation theory in the chosen functional, with no U, gives the electrons' response to a uniform field, with local fields and exchange and correlation. The structure and magnetic order stay the ground state's, so a difference between functionals is the electrons' alone. Against about 20 crystals' measurements, the mean permittivity in PBEsol was typically 10% high, in r²SCAN 4% high and in HSE06 2% off, more at narrow gaps. Our DFT code, or in a repeat VASP, gives the permittivity and the Born charges, and our own scripts impose the crystal's symmetry and the charges' sum rule, and take square roots for the indices."}, "notes": ["Our DFT code calculated the response to a field by perturbation theory in HSE06, on the structure from r²SCAN."], "values": {"electronic_permittivity_in_HSE06": 3.31, "refractive_index_in_HSE06": 1.82, "birefringence_in_HSE06": 0.056}, "structure": {"origin_choice": 2, "cell": {"a": 6.603, "c": 4.432}, "sites": [["Li", "4d", 0, 0, 0], ["Ti", "2c", 0.25, 0.25, 0.3914], ["Ge", "2b", 0.75, 0.25, 0.5], ["O", "2c", 0.25, 0.25, 0.7756], ["O", "8i", 0.25, 0.5367, 0.2662]], "relaxed_in": "r²SCAN", "starting_structure": "a calculated one from the Materials Project"}, "notes_on_the_results": {"notes": ["Electronic permittivity ε∞, with the ions held: 3.38 in the plane of a and b and 3.18 along c, with a mean of 3.31. Well below the gap and above the vibrations, the mean gives a refractive index of 1.820, and the birefringence is 0.056, with the lower index for a field along c.", "Born charges in e, as means over directions: Li +1.15 (principal values +0.99, +1.08 and +1.37), Ti +4.23 (principal values +3.64, +4.52 and +4.52), Ge +3.41 (principal values +2.40, +3.91 and +3.91), O1 −1.79 (principal values −3.13, −1.13 and −1.13), O2 −2.03 (principal values −3.25, −1.45 and −1.40)."]}, "run_times": {"this_calculation": ["Our DFT code, HSE06 single point (18 atoms, 16 k-points): 12 s on 16 vCPUs (AMD EPYC).", "Our DFT code, HSE06 DFPT permittivity and Born charges with their ground state (18 atoms, 16 k-points): 82 s on 16 vCPUs (Intel Xeon).", "Together these used 25 vCPU-minutes."]}}